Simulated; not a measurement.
{"formula": "FeNi3Zn2", "space_group": "P4/mmm", "property": "orbital make-up of the electronic states", "method": {"name": "r²SCAN, with Löwdin's projections of the states", "program": "our DFT code", "known_error": "In our tests on 61 crystals, our DFT code and VASP agreed within 0.05 eV on a centre and 1 point on a share nine times in ten, but another choice of orbitals often changes a share by 10 to 60% of itself, and typically moves a centre by 0.1 eV, or by 0.3 for an early metal's d and 0.7 for a metal's p."}, "notes": ["Our DFT code projects the states on free atoms' orbitals, made orthogonal by Löwdin's method, and our own script averages over energy, so counts and shares are approximate.", "A shell's centre is the mean energy of the middle 80% of its filled states, over all its element's atoms, and its marks are the means around their 10% and 90% points. Its count includes its share of the bonds, so a formally empty shell has one too.", "In our tests against measurement (in arXiv:1505.05245 and arXiv:2007.11150), r²SCAN put the d states of Zn and Cd 1.6 to 3.2 eV too high.", "Energies are from the Fermi level, and states are counted down to −12 eV, or −17 for Zn 3d. A shell may have gaps between its marks, so its centre is a mean and needn't be a level. Weight in a distant band can pull a mark far out, and the centre too.", "Densities of states are of both spins, and are converged to about 5%, except beside narrow peaks and in dips. Those at the Fermi level are averaged over about 0.1 eV, so beside a steep edge they take in its tail.", "The rest of the states lies in shells that aren't named, such as most elements' outer s, or in no orbital, as between the atoms. Most metals' empty p shells aren't projected on, so their neighbours' counts and shares take in part of that weight.", "The remaining notes are on the crystal's structure and ground state.", "r²SCAN puts the magnetic metals Cr, Fe and Co too low in energy beside many of their compounds, so one that has been made can seem unstable, most of all where that element is among its competing phases.", "r²SCAN can give a metal moments that are too large, or that the real one lacks, and can choose the wrong order."], "caution": "The crystal's structure or ground state is in some doubt; see the notes after the results.", "values": {"filled_shells": {"Fe 3d": {"electrons_per_atom": 6.6, "centre_eV": -3.32, "lower_mark_eV": -5.1, "upper_mark_eV": -1.0}, "Ni 3d": {"electrons_per_atom": 9.0, "centre_eV": -2.02, "lower_mark_eV": -3.8, "upper_mark_eV": -0.9}, "Zn 3d": {"electrons_per_atom": 10.0, "centre_eV": -7.49, "lower_mark_eV": -8.0, "upper_mark_eV": -6.8}}, "states_at_the_fermi_level_per_eV_per_atom": 0.54, "mean_states_per_eV_per_atom_in_ranges_from_the_fermi_level": {"−1.5 to 0 eV": 1.31, "−0.3 to 0 eV": 0.53, "0 to 0.3 eV": 0.47, "0 to 1.5 eV": 0.54}, "shares_at_the_fermi_level_percent": {"Ni 3d": 42, "Fe 3d": 36, "Zn 3d": 1, "the rest": 21}, "states_at_the_fermi_level_per_eV_per_atom_of_its_element": {"Fe 3d": 1.18, "Ni 3d": 0.45, "Zn 3d": 0.011}}, "structure": {"cell": {"a": 2.629, "c": 9.979}, "sites": [["Fe", "1a", 0, 0, 0], ["Ni", "1d", 0.5, 0.5, 0.5], ["Ni", "2h", 0.5, 0.5, 0.164], ["Zn", "2g", 0, 0, 0.334]], "relaxed_in": "r²SCAN", "starting_structure": "a calculated one from the Alexandria database"}, "ground_state": {"method": "r²SCAN", "program": "our DFT code", "energy_above_hull_meV_per_atom": 23, "magnetic_order": "antiferromagnetic", "kind_of_order_is_decided_in_this_method": false}, "notes_on_the_results": {"notes": ["Within 1.5 eV of the Fermi level the density of states, per eV and atom and averaged over about 0.1 eV, is highest (2.99) at −1.35 eV. It stays above half of that from −1.68 to −0.93 eV, which reaches beyond those 1.5 eV. Within 1.5 eV of the Fermi level it is lowest (0.46) at +0.20 eV.", "The remaining notes are on the crystal's structure and ground state.", "The magnetic order is undecided, since the lowest states are too close to rank with confidence."]}, "run_times": {"this_property": ["Our DFT code, r²SCAN single point with density of states (12 atoms, 507 k-points, 2,500-point k-mesh for the density of states, spin-polarised): 32 s on 16 vCPUs (AMD EPYC)."]}}